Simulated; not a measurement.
{"formula": "Ca2Ni3Rh", "space_group": "R-3m", "property": "orbital make-up of the electronic states", "method": {"name": "r²SCAN, with Löwdin's projections of the states", "program": "our DFT code", "known_error": "In our tests on 61 crystals, our DFT code and VASP agreed within 0.05 eV on a centre and 1 point on a share nine times in ten, but another choice of orbitals often changes a share by 10 to 60% of itself, and typically moves a centre by 0.1 eV, or by 0.3 for an early metal's d and 0.7 for a metal's p."}, "notes": ["Our DFT code projects the states on free atoms' orbitals, made orthogonal by Löwdin's method, and our own script averages over energy, so counts and shares are approximate.", "A shell's centre is the mean energy of the middle 80% of its filled states, over all its element's atoms, and its marks are the means around their 10% and 90% points. Its count includes its share of the bonds, so a formally empty shell has one too.", "Energies are from the Fermi level, and states are counted down to −12 eV. A shell may have gaps between its marks, so its centre is a mean and needn't be a level. Weight in a distant band can pull a mark far out, and the centre too.", "Densities of states are of both spins, and are converged to about 5%, except beside narrow peaks and in dips. Those at the Fermi level are averaged over about 0.1 eV, so beside a steep edge they take in its tail.", "The rest of the states lies in shells that aren't named, such as most elements' outer s, or in no orbital, as between the atoms. Most metals' empty p shells aren't projected on, so their neighbours' counts and shares take in part of that weight.", "The empty d shell of Ca is projected on for the shares, and not for the counts.", "The d shell of Ca is wide enough to take in part of the neighbours' states, so its weight at the Fermi level can be too high."], "caution": "The crystal's structure or ground state is in some doubt; see the notes after the results.", "structure": {"cell": {"a": 5.046, "c": 12.751}, "sites": [["Ca", "6c", 0, 0, 0.3755], ["Ni", "9d", 0.5, 0, 0.5], ["Rh", "3a", 0, 0, 0]], "relaxed_in": "r²SCAN", "starting_structure": "a calculated one from the Alexandria database"}, "values": {"filled_shells": {"Ni 3d": {"electrons_per_atom": 9.0, "centre_eV": -1.62, "lower_mark_eV": -2.9, "upper_mark_eV": -0.6}, "Rh 4d": {"electrons_per_atom": 8.7, "centre_eV": -2.36, "lower_mark_eV": -3.7, "upper_mark_eV": -0.6}}, "states_at_the_fermi_level_per_eV_per_atom": 0.53, "mean_states_per_eV_per_atom_in_ranges_from_the_fermi_level": {"−1.5 to 0 eV": 1.81, "−0.3 to 0 eV": 0.67, "0 to 0.3 eV": 0.59, "0 to 1.5 eV": 0.51}, "shares_at_the_fermi_level_percent": {"Ni 3d": 68, "Rh 4d": 17, "Ca 3d": 6, "the rest": 9}, "states_at_the_fermi_level_per_eV_per_atom_of_its_element": {"Ca 3d": 0.097, "Ni 3d": 0.71, "Rh 4d": 0.55}}, "ground_state": {"method": "r²SCAN", "program": "our DFT code", "energy_above_hull_meV_per_atom": 0, "magnetic_order": "ferromagnetic", "kind_of_order_is_decided_in_this_method": false}, "notes_on_the_results": {"notes": ["Within 1.5 eV of the Fermi level the density of states, per eV and atom and averaged over about 0.1 eV, is highest (3.21) at −0.85 eV. It stays above half of that from −2.98 to −0.58 eV, which reaches beyond those 1.5 eV. Within 1.5 eV of the Fermi level it is lowest (0.27) at +0.90 eV.", "The remaining notes are on the crystal's structure and ground state.", "DFT often gives a metal weak moments that the real one lacks, so this one's may not be real."]}, "run_times": {"this_property": ["Our DFT code, r²SCAN single point with density of states, 2 runs (6 atoms, 9×9×9 k-mesh, 16×16×16 k-mesh for the density of states, spin-polarised): 35 to 39 s each on 16 vCPUs (AMD EPYC).", "Of these, the runs added for the analysis of the shells (methods run: r²SCAN) used 9.3 vCPU-minutes.", "Of these, the runs added for the analysis of the Fermi level (methods run: r²SCAN) used 10 vCPU-minutes.", "A calculation may also rest on runs that weren't added for it."]}}